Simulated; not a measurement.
{"formula": "La5Al2Sb", "space_group": "I4/mcm", "property": "Mössbauer parameters", "of": {"nucleus": "121Sb"}, "method": {"name": "r²SCAN", "program": "dft", "known_error": "In our tests its isomer shifts missed 16 measured ones by 0.5 mm/s on average, and its quadrupole couplings missed 83 measured ones of various elements, three of them Sb's, by 10% in the median."}, "notes": ["The parameters are for atoms at rest. Velocities are for the γ ray of 37.13 keV. The coupling is eQVzz, for the ground level's tabulated quadrupole moment Q of −543 mb (Stone, IAEA, INDC(NDS)-0833, 2021).", "The hyperfine field rests on the calculated magnetic order, leaves out its orbital and dipolar parts, and isn't given as a value. At Sb in Pd₂MnSb it was 15% too large (Phys. Rev. C 13, OSTI 7362589).", "The isomer shift is against InSb, from the density at the nucleus by a straight line that is fitted to the measured shifts of 16 sites. In our tests that line put InSb itself at +0.47 mm/s, and not at zero. How well it ranks similar crystals hasn't been tested.", "Spin–orbit coupling is left out, which can move the gradients at and beside Sb. In our tests it moved some heavy elements' by next to nothing, and Bi's in Bi₂Se₃ by over half.", "The gradients are those of the magnetic state, whose order, uneven filling of the orbitals or slight distortion can give a site a gradient or an asymmetry that the structure's symmetry forbids.", "The remaining notes are on the crystal's structure and ground state.", "r²SCAN can give a metal moments that are too large, or that the real one lacks, and can choose the wrong order."], "structure": {"cell": {"a": 8.464, "c": 14.126}, "sites": [["La", "4c", 0, 0, 0], ["La", "16l", 0.1726, 0.6726, 0.1485], ["Al", "8h", 0.384, 0.884, 0], ["Sb", "4a", 0, 0, 0.25]], "relaxed_in": "r²SCAN", "starting_structure": "a calculated one from the Alexandria database"}, "values": {"sites": {"Sb": {"isomer_shift_mm_per_s": 1.44, "quadrupole_coupling_mm_per_s": 0.6, "Vzz_1e21_V_per_m2": -1.36, "asymmetry": 0, "Vzz_axis": "along c (towards a neighbouring La)", "contact_hyperfine_field_T": null}}}, "ground_state": {"method": "r²SCAN", "program": "dft", "energy_above_hull_meV_per_atom": 27, "magnetic_order": "ferromagnetic"}, "notes_on_the_results": {"notes": ["At Sb the calculation gives a contact hyperfine field of −1.2 T, counted as positive along the crystal's net spin moment.", "By Löwdin's projections, Sb's valence shell holds 1.52 s and 3.78 p electrons, of which the p orbital along the axis of Vzz holds 1.28 electrons, and the two across it 1.25 each on average. These counts move charge from anions to cations, so they compare only between sites with like neighbours, and to about 0.03 electron. In our tests an imbalance of under 0.2 electron followed the gradient poorly. In a few test crystals an s electron was worth about −19 mm/s of shift, and a p electron +1."]}, "run_times": {"this_property": ["r²SCAN single point with electric field gradients, 2 runs (16 atoms, spin-polarised): 41 s (200 k-points) and 2.0 min (432 k-points) on 16 vCPUs (AMD EPYC).", "r²SCAN single point (16 atoms, 200 k-points, spin-polarised): 73 s on 16 vCPUs (AMD EPYC).", "Together these used 63 vCPU-minutes."]}}